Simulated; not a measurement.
{"formula": "NaLi2Cu2O4", "space_group": "C2/m", "property": "relaxed structure and formation energy", "method": {"name": "r²SCAN", "program": "dft", "known_error": "On oxides and halides in our tests, it missed measured formation enthalpies by 0.07 eV per atom and volumes by 1% on average. Its competing phases and elements may have used any of our builds. Put on one zero, their energies agreed within 0.13 meV per atom in nine of ten, but about one magnetic run in fifty ended in another state."}, "notes": ["A learned potential took the relaxation's first steps, and DFT finished it. No distortion of lower symmetry was looked for, except any that an order of spins or orbitals brings, so the crystal may be unstable against one.", "The hull is built from a list of measured and predicted phases of these elements, in the same method. Most of those were relaxed by a learned potential and then loosely by DFT, which in a few left the potential's cell as it was.", "In our tests the cohesive energies of 22 transition metals missed by 0.4 eV per atom on average, and a compound carries its elements' errors in proportion.", "A label such as O1 counts that element's sites, in the structure's order.", "The formation energy is relative to bcc Na, bcc Li, fcc Cu and O₂ molecules.", "Our list of phases has no other structure of this formula, so none was compared.", "Its gap is called direct or indirect in the zone of the magnetic cell, which is 4 times as large as the crystal's primitive cell and folds its bands.", "r²SCAN can choose the wrong magnetic order, or give one to a crystal that really has none."], "caution": "Some of these results are doubtful; see the notes after them.", "values": {"formation_energy_eV_per_atom": -1.383, "energy_above_hull_meV_per_atom": 0, "cohesive_energy_eV_per_atom": 3.98, "band_gap_eV": 0.06, "gap_is_direct": false, "least_direct_gap_eV": 0.28, "density_g_per_cm3": 4.02, "volume_Å3_per_atom": 10.45, "magnetic_order": "antiferromagnetic", "kind_of_order_is_decided_in_this_method": false, "net_moment_μB_per_formula_unit": 0.0, "dimensions_of_bonding": 3, "is_polar": false, "nearest_neighbours_Å": {"Cu–O": 1.87, "Li–O": 1.88, "Na–O": 2.33}, "neighbours": {"Na": "6 O (4 at 2.33 and 2 at 2.50 Å) [NaO₆ octahedron, angles 74 to 106°]", "Li": "4 O (1 at 1.88 and 3 at 1.96 Å) [LiO₄, with angles of 91, 101, 111 and 134°]", "Cu": "4 O (2 at 1.87 and 2 at 1.90 Å) [CuO₄ square, angles 84 to 97°]", "O1": "2 Cu at 1.90 Å, 3 Li at 1.96 Å and 1 Na at 2.50 Å", "O2": "2 Cu at 1.87 Å, 1 Li at 1.88 Å and 2 Na at 2.33 Å"}, "shortest_distances_of_other_pairs_Å": {"Li–Li": 2.51, "Li–Cu": 2.67, "Na–Na": 2.8, "Cu–Cu": 2.8, "Na–Li": 2.89, "Na–Cu": 3.03}, "lowest_mixture_of_other_formulas": [{"formula": "Li2CuO2", "space_group": "Immm", "share_of_atoms": 0.556, "formation_energy_eV_per_atom": -1.555, "structure_is_from": "the Materials Project"}, {"formula": "NaCuO2", "space_group": "C2/m", "share_of_atoms": 0.444, "formation_energy_eV_per_atom": -1.158, "structure_is_from": "the Materials Project"}], "energy_above_that_mixture_meV_per_atom": -4}, "structure": {"cell": {"a": 10.189, "b": 2.8, "c": 7.537, "beta": 118.93}, "sites": [["Na", "2a", 0, 0, 0], ["Li", "4i", 0.3601, 0, 0.617], ["Cu", "4i", 0.1602, 0, 0.7498], ["O", "4i", 0.2465, 0, 0.3202], ["O", "4i", 0.4344, 0, 0.1916]], "relaxed_in": "r²SCAN", "before_relaxation": {"source": "a calculated one, made by putting other elements into a structure from the Materials Project or the Crystallography Open Database and relaxing it with the learned potential PET-OMat", "space_group": "C2/m", "cell": {"a": 10.346, "b": 2.826, "c": 7.637, "beta": 118.18}, "sites": [["Na", "2a", 0, 0, 0], ["Li", "4i", 0.3589, 0, 0.6162], ["Cu", "4i", 0.1563, 0, 0.745], ["O", "4i", 0.249, 0, 0.323], ["O", "4i", 0.4384, 0, 0.1956]]}}, "notes_on_the_results": {"notes": ["Through its 6 O, Na shares edges with 2 Na, 4 Li and 2 Cu, and corners with 2 Li and 8 Cu. Through its 4 O, Li shares edges with 2 Na, 2 Li and 1 Cu, and corners with 1 Na, 2 Li (Li–O–Li 91°) and 6 Cu. Through its 4 O, Cu shares edges with 1 Na, 1 Li and 2 Cu, and corners with 4 Na and 6 Li.", "The magnetic order is undecided, since the lowest states are too close to rank with confidence.", "In its magnetic order, a distortion shifts atoms by up to 0.06 Å, which is averaged out in the structure that is given. Before that averaging, half of Cu has 4 O (2 at 1.91 and 2 at 1.95 Å) and half has 4 O (2 at 1.83 and 2 at 1.86 Å).", "Without a U, the gap in r²SCAN of a compound with moments on an open d shell can be several times too narrow."]}, "run_times": {"relaxation_and_ground_state": ["The learned potential PET-MAD, first guess at the structure, which DFT may not use (9 atoms): 12 s on 4 vCPUs (AMD EPYC).", "r²SCAN single point, 2 runs (9 atoms): 6 s (108 k-points, spin-polarised) and 6 s (480 k-points, light settings) on 4 vCPUs (AMD EPYC).", "r²SCAN single point, 21 runs (spin-polarised): from 5 s (9 atoms, 576 k-points, light settings) to 92 s (36 atoms, 288 k-points) on 16 vCPUs, summing to 6.9 min.", "r²SCAN relaxation, 2 runs (spin-polarised): 18 s (9 atoms, 400 k-points, 7 steps) and 4.4 min (36 atoms, 120 k-points, 17 steps) on 16 vCPUs (Intel Xeon).", "r²SCAN single point, 5 runs (36 atoms, spin-polarised): from 2.2 min (288 k-points) to 6.4 min (560 k-points) on 16 vCPUs (Intel Xeon), summing to 22 min.", "r²SCAN relaxation (36 atoms, 120 k-points, spin-polarised, 7 steps): 2.5 min on 16 vCPUs (Intel Xeon).", "r²SCAN single point with band energies, 2 runs (36 atoms, 288 k-points, spin-polarised): 2.3 min (bands at 45 k-points) and 4.8 min (bands at 315 k-points) on 16 vCPUs (Intel Xeon).", "Together these used 11 vCPU-hours."]}}